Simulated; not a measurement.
{"formula": "Y2IrGa3", "space_group": "P6_3/mmc", "property": "relaxed structure and formation energy", "method": {"name": "r²SCAN", "program": "dft", "known_error": "On alloys and other crystals with few anions or none in our tests, it missed measured formation enthalpies by 0.05 eV per atom and volumes by 1.5% on average. Its competing phases and elements may have used any of our builds. Put on one zero, their energies agreed within 0.13 meV per atom in nine of ten, but about one magnetic run in fifty ended in another state."}, "notes": ["A learned potential took the relaxation's first steps, and DFT finished it. No distortion of lower symmetry was looked for, except any that an order of spins or orbitals brings, so the crystal may be unstable against one.", "The values with spin–orbit coupling rest on a further run, with no atom moved and the spins started along c. All the others leave it out.", "The hull is built from a list of measured and predicted phases of these elements, in the same method. Most of those were relaxed by a learned potential and then loosely by DFT, which in a few left the potential's cell as it was.", "In our tests the cohesive energies of 22 transition metals missed by 0.4 eV per atom on average, and a compound carries its elements' errors in proportion.", "The states at the Fermi level are averaged over about 0.1 eV.", "The formation energy is relative to hcp Y (ferromagnetic in r²SCAN, unlike the real metal; the moments lower that metal by about 40 meV per Y atom), fcc Ir and α-Ga."], "caution": "Some of these results are doubtful; see the notes after them.", "values": {"formation_energy_eV_per_atom": -0.819, "energy_above_hull_meV_per_atom": 47, "cohesive_energy_eV_per_atom": 4.8, "band_gap_eV": 0.0, "states_at_fermi_level_per_eV_per_atom": 0.24, "unenhanced_sommerfeld_coefficient_mJ_per_K2_per_mol_of_atoms": 0.56, "density_g_per_cm3": 8.63, "volume_Å3_per_atom": 18.57, "magnetic_order": "ferromagnetic", "kind_of_order_is_decided_in_this_method": false, "net_moment_μB_per_formula_unit": 0.27, "formation_energy_with_spin_orbit_eV_per_atom": -0.818, "band_gap_with_spin_orbit_eV": 0.0, "states_at_fermi_level_with_spin_orbit_per_eV_per_atom": 0.24, "dimensions_of_bonding": 3, "is_polar": false, "nearest_neighbours_Å": {"Ir–Ga": 2.66, "Y–Ga": 3.03}, "neighbours": {"Y": "9 Ga (3 at 3.03 and 6 at 3.23 Å), 3 Ir at 3.19 Å and 4 Y (3 at 3.28 and 1 at 3.42 Å)", "Ir": "6 Ga at 2.66 Å and 6 Y at 3.19 Å [icosahedron]", "Ga": "2 Ir at 2.66 Å, 4 Ga (2 at 2.72 and 2 at 2.76 Å) and 6 Y (2 at 3.03 and 4 at 3.23 Å) [icosahedron]"}, "lowest_mixture_of_other_formulas": [{"formula": "Y3IrGa5", "space_group": "P-62m", "share_of_atoms": 0.667, "formation_energy_eV_per_atom": -0.837, "structure_is_by_analogy": true}, {"formula": "Y6Ir5Ga7", "space_group": "P6_3/mcm", "share_of_atoms": 0.333, "formation_energy_eV_per_atom": -0.924, "structure_is_by_analogy": true}], "energy_above_that_mixture_meV_per_atom": 47}, "structure": {"cell": {"a": 5.477, "c": 8.579}, "sites": [["Y", "4f", "1/3", "2/3", 0.0509], ["Ir", "2a", 0, 0, 0], ["Ga", "6h", 0.8347, 0.6694, 0.25]], "relaxed_in": "r²SCAN", "before_relaxation": {"source": "a calculated one from the Alexandria database", "space_group": "P6_3/mmc", "cell": {"a": 5.523, "c": 8.625}, "sites": [["Y", "4f", "1/3", "2/3", 0.0496], ["Ir", "2a", 0, 0, 0], ["Ga", "6h", 0.8346, 0.6692, 0.25]]}}, "notes_on_the_results": {"notes": ["Another structure of this formula, one from Alexandria in space group Cm, lies 11 meV per atom below the crystal. That structure has a formation energy of −0.830 eV per atom and 19.7 Å³ per atom, and is listed with 6 atoms in its primitive cell. On its own mesh of k-points, that structure's gap is zero in r²SCAN.", "The magnetic order is undecided, since the lowest states are too close to rank with confidence. DFT often gives a metal weak moments that the real one lacks, so this one's may not be real.", "Its electrons could fill whole bands, but these overlap the next by at least 0.81 eV."]}, "run_times": {"relaxation_and_ground_state": ["The learned potential PET-MAD, first guess at the structure, which DFT may not use (12 atoms): 13 s on 4 vCPUs (AMD EPYC).", "r²SCAN single point, 10 runs (12 atoms): from 6 s (196 k-points, light settings) to 62 s (196 k-points, spin-polarised, light settings) on 4 vCPUs, summing to 4.7 min.", "r²SCAN single point, 3 runs (spin-polarised): from 19 s (12 atoms, 486 k-points) to 50 s (24 atoms, 96 k-points, light settings) on 16 vCPUs, summing to 2.0 min.", "r²SCAN relaxation, 3 runs (12 atoms): from 7 s (245 k-points, 4 steps) to 14 s (245 k-points, spin-polarised, 6 steps) on 16 vCPUs, summing to 31 s.", "r²SCAN single point with band energies (12 atoms, 486 k-points, bands at 95 k-points, spin-polarised): 15 s on 16 vCPUs (AMD EPYC).", "r²SCAN single point with density of states (12 atoms, 108 k-points, 864-point k-mesh for the density of states, spin-polarised): 9 s on 16 vCPUs (AMD EPYC).", "r²SCAN+SOC single point with density of states (12 atoms, 108 k-points, 864-point k-mesh for the density of states): 23 s on 16 vCPUs (AMD EPYC).", "Together these used 72 vCPU-minutes."]}}